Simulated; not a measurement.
{"formula": "V2Ni3Pd", "space_group": "Pmm2", "property": "plasma frequency and Fermi velocity", "method": {"name": "r²SCAN", "program": "The DFT code and BoltzTraP2 26.3.1", "known_error": "In our tests on 28 metals, its plasma frequencies missed the measured ones by 13% in the median and were mostly too high, most of all in the magnets Fe and FeSn, at 1.7 and 2.6 times the measured."}, "notes": ["BoltzTraP2 interpolated the bands from 469 irreducible k-points. The sums over the Fermi surface are at 300 K, without spin–orbit coupling. The plasma frequency is Drude's, unscreened. All electrons are taken to have one mean free path λ, which isn't calculated. Correlations that make electrons heavier are left out.", "These are the figures of the magnetic order that is given, and can change much with that order."], "caution": "The crystal's structure or ground state is in some doubt; see the notes after the results.", "values": {"plasma_frequency_eV": 4.73, "rms_fermi_velocity_1e5_m_per_s": 3.51, "resistivity_times_mean_free_path_1e-16_ohm_m2": 8.11, "lowest_plasma_frequency_eV": 2.42, "highest_plasma_frequency_eV": 6.05, "resistivity_times_mean_free_path_along_best_axis_1e-16_ohm_m2": 5.14, "resistivity_times_mean_free_path_along_worst_axis_1e-16_ohm_m2": 29.4, "spin_polarisation_of_current_percent": 2}, "structure": {"cell": {"a": 2.612, "b": 3.505, "c": 7.817}, "sites": [["V", "1a", 0, 0, 0], ["V", "1d", 0.5, 0.5, 0.4737], ["Ni", "1a", 0, 0, 0.3116], ["Ni", "1a", 0, 0, 0.6297], ["Ni", "1d", 0.5, 0.5, 0.1573], ["Pd", "1d", 0.5, 0.5, 0.8163]], "relaxed_in": "r²SCAN", "starting_structure": "a calculated one from the Open Quantum Materials Database"}, "ground_state": {"method": "r²SCAN", "program": "dft", "energy_above_hull_meV_per_atom": 37, "magnetic_order": "ferromagnetic", "kind_of_order_is_decided_in_this_method": false}, "notes_on_the_results": {"notes": ["The plasma frequency is 6.05 eV along a, 4.96 along b and 2.42 along c, with a root mean square of 4.73.", "The resistivity times λ is 5.14 × 10⁻¹⁶ Ω m² along a, 7.08 along b and 29.4 along c, with a harmonic mean of 8.11.", "The mean plasma frequency is 3.38 eV for the majority spin and 3.30 eV for the minority spin, which add in squares. In these sums the two spins have 0.41 and 0.42 states per eV and atom, with root-mean-square velocities of 3.59 and 3.44 × 10⁵ m/s. With one relaxation time, the current's spin polarisation is 2%, in favour of the majority spin.", "The remaining notes are on the crystal's structure and ground state.", "The magnetic order is undecided, since the lowest states are too close to rank with confidence. DFT often gives a metal weak moments that the real one lacks, so this one's may not be real."]}, "run_times": {"this_property": ["r²SCAN single point with band energies, 3 runs (6 atoms, 1,200 k-points, spin-polarised): from 22 s (bands at 320 k-points) to 29 s (bands at 469 k-points) on 16 vCPUs (AMD EPYC), summing to 77 s.", "BoltzTraP2, band interpolation and Boltzmann transport, 2 runs (6 atoms, 16 bands): 8 s (180 irreducible k-points) and 9 s (469 irreducible k-points) on 4 vCPUs (AMD EPYC).", "Together these used 22 vCPU-minutes."]}}